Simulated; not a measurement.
{"formula": "CaPd10P3", "space_group": "Fm-3m", "property": "plasma frequency and Fermi velocity", "method": {"name": "r²SCAN", "program": "The DFT code and BoltzTraP2 26.3.1", "known_error": "In our tests on 28 metals, its plasma frequencies missed the measured ones by 13% in the median and were mostly too high, most of all in the magnets Fe and FeSn, at 1.7 and 2.6 times the measured."}, "notes": ["BoltzTraP2 interpolated the bands from 120 irreducible k-points. The sums over the Fermi surface are at 300 K, without spin–orbit coupling. The plasma frequency is Drude's, unscreened. All electrons are taken to have one mean free path λ, which isn't calculated. Correlations that make electrons heavier are left out."], "values": {"plasma_frequency_eV": 2.11, "rms_fermi_velocity_1e5_m_per_s": 3.57, "resistivity_times_mean_free_path_1e-16_ohm_m2": 46.7}, "structure": {"cell": {"a": 12.092}, "sites": [["Ca", "8c", 0.25, 0.25, 0.25], ["Pd", "32f", 0.3859, 0.3859, 0.3859], ["Pd", "48h", 0, 0.1722, 0.1722], ["P", "24e", 0.2601, 0, 0]], "relaxed_in": "r²SCAN", "starting_structure": "a calculated one from the Alexandria database"}, "ground_state": {"method": "r²SCAN", "program": "dft", "energy_above_hull_meV_per_atom": 19, "magnetic_order": "none"}, "notes_on_the_results": {"notes": ["On their own k-mesh, these sums have 0.21 states per eV and atom at the Fermi level."]}, "run_times": {"this_property": ["r²SCAN single point with band energies, 7 runs (28 atoms, 5×5×5 k-mesh): from 13 s (bands at 16 k-points) to 4.1 min (bands at 320 k-points) on 16 vCPUs (Intel Xeon), summing to 10 min.", "BoltzTraP2, band interpolation and Boltzmann transport, 4 runs (28 atoms): from 2 s (7 bands, 29 irreducible k-points) to 5 s (7 bands, 120 irreducible k-points) on 4 vCPUs (AMD EPYC), summing to 14 s.", "Together these used 2.8 vCPU-hours."]}}